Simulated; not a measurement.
{"material": "amorphous Ge₃₈As₁₅Se₂₄Te₂₃", "family": "selector and phase-change alloys", "design": {"base": "Ge", "second": "As", "second_percent": 15, "third": "Se", "third_percent": 24, "fourth": "Te", "fourth_percent": 23}, "nominal_atomic_percent": {"As": 15.0, "Ge": 38.0, "Se": 24.0, "Te": 23.0}, "method": "A learned potential (a NEP) cooled 6 melts of about 100 atoms (starting temperature 1200 K) at 0.7 K/ps, under 0.3 GPa, and another, PET-MAD, annealed them. r²SCAN+rVV10 then relaxed each glass's atoms and volume at 0 K. The melts were cooled under a load, which was chosen to bring six trial glasses near their measured densities. So fast a quench leaves more disorder than a real glass has, and the composition may really crystallise or unmix. VASP then calculated the cells in r²SCAN+rVV10 at one k-point, without spin. A cell counts as relaxed if no force is over 0.15 eV/Å. A learned potential proposes how the ions follow a strain or a field, and directions in which it slides are pinned. That can leave one cell's modulus a fifth too high. The moduli are Voigt's averages, an upper bound. Neighbours are counted within 0.4 Å of the sum of their covalent radii but not across four-membered rings, and their means are over the atoms. The mean bond length averages each kind of bond's median. The formation energy is from the elements' crystals and molecules, whose runs had their own cutoff and k-meshes, with no correction. The electrons' responses are plain r²SCAN's. The spectrum is of independent electrons on a finer mesh, with the empty bands raised by HSE06's shift. Tauc's line is fitted where α is 100,000 to 400,000 per cm. The index is at 1550 nm, from that spectrum alone. The index leaves out the defects' absorption, below the Tauc gap or under 0.25 eV in r²SCAN. A nearly gapless cell's index can be a fifth from the others'.", "check_against_measurements": {"summary": "Against measurements on chalcogenide films and glasses, this method's mean error, and its root-mean-square error in a change, were: density 3% low and 4% (32 cases, and 1 with no value); Young's modulus 14% low and 20% (32 cases); index 7% high and 11% (18 cases); dielectric constant κ 4% high and 24% (8 cases, and 2 with no value); Tauc gap 22% low and 29% (27 cases). Over amorphous materials of all sorts, they were 1% high and 2% for 50 bond lengths, and 1% high and 13% for 53 coordination numbers. Between like materials the Tauc gap did no better than predicting no change. There were too few cases to judge dielectric constant κ. No formation energy or thermal conductivity was compared.", "properties": {"density": {"bar": "met", "least_change_taken_as_resolved": "10%"}, "Young's modulus": {"bar": "missed, with an error in a change of 20%, against a bar of 13% and 44% for predicting no change", "least_change_taken_as_resolved": "22%"}, "refractive index": {"bar": "missed, with an error in a change of 11%, against a bar of 3.5% and 22% for predicting no change", "least_change_taken_as_resolved": "13%"}, "mean bond length": {"bar": "missed, with an error in a change of 2.7% among films, against a bar of 2% and 22% for predicting no change", "least_change_taken_as_resolved": "4%"}, "mean coordination number": {"bar": "missed, with an error in a change of 13% (15% among films), against a bar of 10% and 69% for predicting no change", "least_change_taken_as_resolved": "17%"}}, "failed": {"Tauc gap, between like materials": "an error in a change of 29%, against a bar of 9% and 24% for predicting no change"}}, "remarks": ["Tauc's line is fitted to the cells' mean r²SCAN spectrum of independent electrons, raised by that much, where α is 100,000 to 400,000 cm⁻¹."], "caution": "Some of these results are doubtful; see the notes after them.", "density_g_per_cm3": {"mean": 4.941, "standard_error": 0.031, "cells": 6}, "youngs_modulus_gpa": {"mean": 25.524, "standard_error": 0.867, "cells": 6}, "refractive_index": {"mean": 3.831, "standard_error": 0.102, "cells": 4}, "static_dielectric_constant": {"mean": 19.848, "standard_error": 0.709, "cells": 3}, "tauc_gap_ev": {"mean": 0.679, "standard_error": 0.054, "cells": 4}, "mean_coordination": {"mean": 2.925, "standard_error": 0.012, "cells": 6}, "mean_bond_length_angstrom": {"mean": 2.527, "standard_error": 0.003, "cells": 6}, "formation_energy_ev_per_atom": {"mean": -0.018, "standard_error": 0.004, "cells": 6}, "reuss_lower_bound_on_youngs_modulus_gpa": 23.358, "neighbours": {"As": {"As": {"number": 1.0, "median_distance_angstrom": 2.478}, "Ge": {"number": 1.467, "median_distance_angstrom": 2.484}, "Se": {"number": 0.133, "median_distance_angstrom": 2.408}, "Te": {"number": 0.422, "median_distance_angstrom": 2.651}}, "Ge": {"As": {"number": 0.581, "median_distance_angstrom": 2.484}, "Ge": {"number": 0.59, "median_distance_angstrom": 2.511}, "Se": {"number": 1.348, "median_distance_angstrom": 2.425}, "Te": {"number": 1.203, "median_distance_angstrom": 2.661}}, "Se": {"As": {"number": 0.084, "median_distance_angstrom": 2.408}, "Ge": {"number": 2.14, "median_distance_angstrom": 2.425}}, "Te": {"As": {"number": 0.277, "median_distance_angstrom": 2.651}, "Ge": {"number": 1.993, "median_distance_angstrom": 2.661}}}, "spectrum": {"note": "Near and below the gap it includes the defect states that so fast a quench leaves.", "photon_energy_ev": [0.2, 0.7, 1.2, 1.7, 2.2, 2.7, 3.2, 3.7], "epsilon_2": [0.0, 1.429, 4.175, 7.062, 8.798, 10.59, 11.741, 12.047]}, "notes_on_the_results": {"remarks": ["Cell 1 gave no response to a field. Its gap in r²SCAN is under 0.25 eV, which is too narrow for a finite field.", "Cell 4's response to a field is kept, but is doubtful. Its gap in r²SCAN is under 0.25 eV on the spectrum's finer mesh, and defect levels often inflate such a cell's ε∞, which here is 13.5.", "Where a cell's gap on that mesh is over 0.25 eV, ε∞ is 12.8, 11.6.", "HSE06's highest filled and lowest empty levels at Γ, which may be a defect's, lie 0.54, 0.90, 1.01, 0.65 eV apart in the cells. It puts the six levels on each side of the gap 0.35 eV further apart, on average, than r²SCAN does.", "The cells' own indices are 3.608, 4.005, 3.702, 4.003, and those cells' mean density is 4.960 g/cm³.", "These cells' mean spectrum absorbs at the index's wavelength (α is about 20,000 cm⁻¹), so that figure is the real part."]}, "run_times": ["melt and quench on a learned NEP in LAMMPS, and an anneal on PET-MAD-S 1.6, 6 runs (95 to 102 atoms): 951 to 1,227 s each on 4 vCPUs (AMD EPYC).", "r²SCAN+rVV10 relaxation in VASP, 6 runs (95 to 102 atoms): 490 to 1,128 s each on 16 vCPUs (AMD EPYC, Intel Xeon).", "r²SCAN response to a field in VASP, with no result: 123 s on 16 vCPUs (AMD EPYC).", "r²SCAN+rVV10 elastic constants in VASP, 6 runs (95 to 102 atoms): 534 to 1,302 s each on 16 vCPUs (AMD EPYC, Intel Xeon).", "HSE06 levels in VASP, 4 runs (95 to 102 atoms): 122 to 263 s each on 16 vCPUs (AMD EPYC, Intel Xeon).", "r²SCAN optical spectrum in VASP, 4 runs (95 to 102 atoms): 539 to 700 s each on 16 vCPUs (AMD EPYC).", "r²SCAN response to a field in VASP, 3 runs (98 to 102 atoms): 1,342 to 2,878 s each on 16 vCPUs (AMD EPYC, Intel Xeon).", "r²SCAN+rVV10 force constants in VASP, 3 runs (98 to 102 atoms): 547 to 725 s each on 16 vCPUs (AMD EPYC)."]}